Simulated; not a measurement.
{"formula": "C18H20CuN4O6", "space_group": "P-1", "property": "surface energy and band edges", "of": {"face": "(1 0 1)", "termination": "H (out of OH), with H (out of CH2) at 0.21 Å, O (out of ONH) at 0.73 Å, C (out of C2H) at 1.06 Å, CH (out of C2H) at 1.30 Å, NH (out of ONH) at 1.60 Å, C at 1.88 Å, CH (out of CH2) at 2.05 Å, O (out of OH) at 2.38 Å and H at 2.76 Å beneath it as cut"}, "method": {"name": "r²SCAN+rVV10 on a slab", "program": "dft"}, "notes": ["The cut isn't flat, but goes round some atoms.", "The cut breaks no bond between nearest neighbours.", "The slab is bare and stoichiometric. A learned potential (PET-OMat) chose its cut and starting positions, from which r²SCAN+rVV10 relaxed it.", "The remaining notes are on the crystal's structure and ground state.", "r²SCAN binds monovalent Cu in oxides too weakly against divalent Cu and the metal, by about 0.1 eV for each Cu atom in our test against measurement. So it makes Cu₂O unstable against CuO and Cu, though the real one is stable.", "Without a U, the gap in r²SCAN+rVV10 of a compound with moments on an open d shell can be several times too narrow.", "r²SCAN+rVV10 can choose the wrong magnetic order, or give one to a crystal that really has none."], "caution": "Some of these results are doubtful; see the notes after them.", "structure": {"cell": {"a": 7.643, "b": 7.73, "c": 8.967, "alpha": 65.48, "beta": 71, "gamma": 79.57}, "sites": [["N", "2i", 0.1972, 0.1677, 0.9547], ["N", "2i", 0.2361, 0.4529, 0.3338], ["H", "2i", 0.0419, 0.2958, 0.4826], ["H", "2i", 0.1702, 0.3445, 0.7147], ["H", "2i", 0.1902, 0.8092, 0.564], ["H", "2i", 0.2182, 0.05, 0.4244], ["H", "2i", 0.2302, 0.6065, 0.0824], ["H", "2i", 0.2428, 0.0104, 0.1894], ["H", "2i", 0.4547, 0.5135, 0.6276], ["H", "2i", 0.4694, 0.8309, 0.8771], ["H", "2i", 0.4795, 0.7986, 0.6373], ["H", "2i", 0.48, 0.1447, 0.5808], ["Cu", "1a", 0, 0, 0], ["C", "2i", 0.1395, 0.9984, 0.6885], ["C", "2i", 0.2469, 0.9415, 0.5402], ["C", "2i", 0.2541, 0.3094, 0.8011], ["C", "2i", 0.2939, 0.1246, 0.0675], ["C", "2i", 0.3033, 0.5667, 0.1792], ["C", "2i", 0.4125, 0.4032, 0.7535], ["C", "2i", 0.4547, 0.9099, 0.5206], ["C", "2i", 0.4532, 0.2136, 0.0298], ["C", "2i", 0.4798, 0.6477, 0.1329], ["O", "2i", 0.0226, 0.1376, 0.6706], ["O", "2i", 0.0694, 0.3895, 0.3606], ["O", "2i", 0.1697, 0.8977, 0.8325]], "relaxed_in": "r²SCAN+rVV10", "starting_structure": "a measured one from the Crystallography Open Database", "slab": {"atoms": 98, "thickness_A": 12.5, "surface_cell": {"a": 7.73, "b": 9.71, "gamma": 76.1}}}, "values": {"surface_energy_J_per_m2": null, "ionisation_energy_eV": null, "electron_affinity_eV": null}, "ground_state": {"method": "r²SCAN+rVV10", "program": "dft", "energy_above_hull_meV_per_atom": 265, "magnetic_order": "ferromagnetic", "kind_of_order_is_decided_in_this_method": false}, "notes_on_the_results": {"notes": ["More than 3.5 Å below the face, neighbouring atoms move 0.5 Å against each other as the slab relaxes, so it may no longer be a piece of this crystal. So its figures are unreliable, and none is given as a value.", "The remaining notes are on the crystal's structure and ground state.", "Its volume ends 7% smaller and its cell's b ends 6% shorter than in the measured structure from which it began. The calculation leaves out thermal and zero-point expansion.", "The magnetic order is undecided, since the lowest states are too close to rank with confidence. The spins lie 7.6 Å or more apart and hardly couple, so they would be paramagnetic at all but the lowest temperatures.", "The gap depends on the order: in r²SCAN+rVV10 and on the same k-points, another state, with opposed spins and no net moment, has a gap that is 0.09 eV wider."], "on_the_method": {"known_error": "None applies, since it gives no value."}}, "run_times": {"this_property": ["The learned potential PET-OMat, first guess at the structure, which DFT may not use (49 atoms): 31 s on 4 vCPUs (AMD EPYC).", "The learned potential PET-OMat, screening and relaxations of candidate slabs, 6 runs: from 8 s (at most 96 atoms) to 41 min (at most 200 atoms, 15 faces) on 16 vCPUs, summing to 57 min.", "r²SCAN+rVV10 relaxation in a fixed cell, 5 runs (spin-polarised, cell with vacuum): from 2.4 min (98 atoms, 6 k-points, 17 steps) to 5.1 min (147 atoms, 4 k-points, 22 steps) on 16 vCPUs (AMD EPYC), summing to 17 min.", "r²SCAN+rVV10 single point, 10 runs (spin-polarised): from 15 s (49 atoms, 36 k-points) to 2.1 min (245 atoms, 6 k-points, cell with vacuum) on 16 vCPUs (AMD EPYC), summing to 7.5 min.", "r²SCAN+rVV10 single point with band energies, 3 runs (spin-polarised): from 13 s (49 atoms, 18 k-points, bands at 1 k-point) to 4.2 min (245 atoms, 6 k-points, bands at 14 k-points, cell with vacuum) on 16 vCPUs (AMD EPYC), summing to 6.6 min.", "HSE06 single point with band energies (49 atoms, 18 k-points, bands at 3 k-points, spin-polarised): 57 s on 16 vCPUs (AMD EPYC).", "HSE06 single point, 2 runs (4 k-points, spin-polarised, cell with vacuum): 2.3 min (98 atoms) and 6.4 min (147 atoms) on 16 vCPUs (AMD EPYC).", "Together these used 26 vCPU-hours.", "These runs were for 3 cuts of its faces together."]}}